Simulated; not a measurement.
{"formula": "NbIBr3", "space_group": "Immm", "property": "effective masses", "method": {"name": "r²SCAN+rVV10 without spin–orbit coupling or phonons, as the bare bands' conductivity masses, averaged over each edge's carriers at 300 K", "program": "The DFT code and BoltzTraP2 26.3.1", "known_error": "We have no test on bands as narrow as its holes', whose masses depend strongly on the functional, and whose real carriers often hop as small polarons, while in our tests the electrons' masses of 12 semiconductors were 8% off HSE06's."}, "notes": ["A carrier's mass is the harmonic mean over directions.", "The distance to the next band is the least at one k-point, among the states within 0.1 eV of the edge.", "Spin–orbit coupling on its heavy atoms can change the masses markedly.", "Coordinates of k are in the reciprocal axes of the conventional cell."], "caution": "Some of these results are doubtful; see the notes after them.", "values": {"electron_mass_mₑ": 2.4, "electron_masses_by_direction_mₑ": {"along c": 2.2, "along a": 2.2, "along b": 3.0}, "electron_density_of_states_mass_mₑ": 3.2, "effective_density_of_conduction_states_at_300_K_per_cm3": 1.5e+20, "conduction_bottom_at": "near k = (0, 0.17, 0)", "distance_to_the_next_conduction_band_eV": 0.28, "hole_mass_mₑ": 5.1, "hole_masses_by_direction_mₑ": {"along a": 2.4, "along c": 8.9, "along b": 17}, "hole_density_of_states_mass_mₑ": 13, "effective_density_of_valence_states_at_300_K_per_cm3": 1.1e+21, "valence_top_at": "near k = (0.1, 0.5, 0.5)", "distance_to_the_next_valence_band_eV": 0.0}, "structure": {"cell": {"a": 7.411, "b": 8.531, "c": 9.799}, "sites": [["Nb", "4e", 0.2922, 0, 0], ["I", "4i", 0, 0, 0.1991], ["Br", "4j", 0.5, 0, 0.2106], ["Br", "8n", 0.2575, 0.2876, 0]], "relaxed_in": "r²SCAN+rVV10", "starting_structure": "a calculated one, made by putting other elements into a structure from the Materials Project or the Crystallography Open Database and relaxing it with the learned potential PET-OMat"}, "ground_state": {"method": "r²SCAN+rVV10", "program": "dft", "energy_above_hull_meV_per_atom": 4, "magnetic_order": "none"}, "notes_on_the_results": {"notes": ["HSE06 puts the conduction bottom at Γ, so the electrons' masses may differ from these.", "HSE06 puts the valence top at Γ, so the holes' masses may differ from these.", "With spin–orbit coupling the valence top is at Γ, so the holes' masses may differ from these.", "The remaining notes are on the crystal's structure and ground state.", "At its size, the gap in r²SCAN+rVV10 is typically 20 to 40% too narrow, by our tests, and can be under half the real one."]}, "run_times": {"this_property": ["r²SCAN+rVV10 single point with band energies, 2 runs (10 atoms, 3×3×3 k-mesh): 11 s (bands at 1 k-point) and 15 s (bands at 38 k-points) on 4 vCPUs (Intel Xeon).", "r²SCAN+rVV10 single point with band energies, 4 runs (10 atoms, 3×3×3 k-mesh): from 9 s (bands at 239 k-points) to 45 s (bands at 320 k-points) on 16 vCPUs, summing to 79 s.", "BoltzTraP2, band interpolation and Boltzmann transport (10 atoms, 7 bands, 498 irreducible k-points): 7 s on 4 vCPUs (AMD EPYC).", "Together these used 23 vCPU-minutes."]}}